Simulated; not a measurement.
{"material": "amorphous Mo₇₆Fe₁₅N₉", "family": "amorphous metals", "design": {"base": "Mo", "second": "Fe", "second_percent": 15, "third": "N", "third_percent": 9, "fourth": null, "fourth_percent": 0}, "nominal_atomic_percent": {"Fe": 15.0, "Mo": 76.0, "N": 9.0}, "method": "One cell of this glass, which learned potentials quenched from the melt and DFT then relaxed. One cell's values scatter about the glass's. Where there is nitrogen, springs keep its atoms from pairing while a cell is hot, so a real melt might lose that nitrogen as gas. So fast a quench leaves more disorder than a real glass has, and the composition may really crystallise or unmix. VASP then calculated the cells in r²SCAN at one k-point, with collinear spin from a ferromagnetic start. A cell counts as relaxed if no force is over 0.15 eV/Å. A learned potential proposes how the ions follow a strain, and directions in which it slides are pinned. That can leave one cell's modulus a fifth too high. The moduli are Voigt's averages, an upper bound. Neighbours are counted within the mean of their solid-angle shells (but within 0.4 Å of the sum of their covalent radii for a pair with N), and their means are over the atoms. The mean bond length averages each kind of bond's median. The formation energy is from the elements' crystals and molecules, whose runs had their own cutoff and k-meshes, with no correction.", "check_against_measurements": {"summary": "Against measurements on amorphous metals, this method's mean error, and its root-mean-square error in a change, were: density 3% high and 9% (31 cases); Young's modulus 9% low and 17% (58 cases, and 2 with no value). Over amorphous materials of all sorts, they were 1% high and 2% for 50 bond lengths, and 1% high and 13% for 53 coordination numbers. No formation energy or thermal conductivity was compared. Magnetisations were compared almost only for alloys rich in Fe, Co and Ni. The spins start parallel, so a dilute alloy can keep a moment here and really be no ferromagnet, as Co₄₅Y₅₅ did, with 0.12 T.", "properties": {"density": {"bar": "missed, with an error in a change of 9%, against a bar of 5.5% and 80% for predicting no change", "least_change_taken_as_resolved": "10%"}, "Young's modulus": {"bar": "missed, with an error in a change of 17% (20% among films), against a bar of 11% and 81% for predicting no change", "least_change_taken_as_resolved": "22%"}}}, "caution": "Some of these results are doubtful; see the notes after them.", "atoms_in_the_cell": {"Fe": 15, "Mo": 75, "N": 8}, "density_g_per_cm3": 9.5, "mean_coordination": 12.306, "mean_bond_length_angstrom": 2.781, "formation_energy_ev_per_atom": 0.226, "failures": ["It gave no elastic constants. The learned potential, which proposes the ions' moves, kept sliding into other minima.", "The run was lost."], "structure_from_the_learned_potential": {"cubic_cell_side_angstrom": 11.248, "positions_angstrom": {"Fe": [[9.192, 10.137, 4.058], [10.631, 10.923, 0.146], [4.726, 9.772, 0.249], [0.655, 7.512, 6.011], [3.339, 7.928, 10.736], [8.409, 10.895, 10.434], [6.89, 7.144, 4.159], [2.493, 0.417, 5.889], [4.472, 5.966, 10.04], [4.509, 10.554, 4.411], [1.442, 2.396, 7.345], [1.199, 7.387, 3.636], [9.873, 1.571, 9.739], [9.933, 2.385, 4.597], [8.261, 4.451, 1.925]], "Mo": [[10.636, 3.517, 2.606], [10.317, 3.209, 6.771], [5.855, 11.163, 9.281], [0.968, 0.679, 9.292], [2.845, 8.825, 5.123], [7.651, 3.5, 6.451], [7.088, 8.895, 10.924], [3.022, 9.102, 1.983], [6.089, 5.301, 2.504], [5.952, 9.136, 2.548], [9.501, 3.86, 0.074], [1.942, 4.924, 3.028], [2.733, 5.941, 5.434], [0.189, 3.567, 9.222], [6.472, 0.106, 0.77], [3.337, 10.087, 9.558], [8.605, 7.705, 8.919], [8.032, 7.264, 1.973], [6.057, 4.323, 10.677], [5.648, 1.048, 6.058], [3.791, 4.546, 1.076], [2.935, 3.505, 9.385], [6.217, 2.742, 1.556], [1.651, 6.951, 1.134], [5.555, 8.007, 9.033], [2.104, 0.014, 3.539], [7.426, 2.955, 3.887], [5.713, 5.108, 5.217], [5.703, 2.752, 8.436], [3.583, 3.226, 6.417], [1.332, 2.554, 4.713], [2.039, 5.986, 9.829], [6.86, 9.56, 5.156], [0.235, 1.987, 0.329], [10.599, 5.976, 10.127], [8.691, 10.012, 1.717], [0.349, 9.886, 4.832], [10.432, 6.176, 1.931], [4.354, 0.492, 2.203], [2.131, 2.328, 2.046], [9.959, 8.299, 11.233], [6.642, 5.592, 8.257], [4.463, 10.066, 7.042], [2.04, 11.169, 0.637], [0.083, 7.744, 8.437], [10.128, 10.26, 8.868], [2.777, 7.788, 7.921], [8.595, 5.202, 4.295], [9.825, 5.898, 7.033], [7.329, 9.872, 7.761], [4.08, 5.396, 7.774], [1.08, 9.04, 10.461], [5.085, 7.558, 6.169], [3.513, 1.098, 8.113], [4.407, 1.696, 10.883], [10.982, 0.684, 6.653], [8.593, 3.985, 8.934], [8.103, 1.202, 8.05], [0.172, 9.26, 2.142], [10.969, 0.655, 2.757], [1.054, 4.428, 0.488], [4.135, 6.938, 3.351], [9.706, 9.07, 6.571], [1.245, 5.154, 7.397], [8.354, 0.664, 5.654], [11.208, 5.242, 4.791], [8.891, 1.513, 1.326], [6.923, 0.482, 3.397], [7.669, 7.148, 6.473], [5.225, 7.199, 0.786], [4.359, 3.047, 3.732], [7.901, 6.147, 10.914], [9.738, 7.632, 4.321], [1.43, 9.948, 7.404], [7.417, 2.022, 10.422]], "N": [[7.953, 8.734, 3.481], [10.228, 0.407, 4.693], [5.065, 1.118, 4.109], [4.941, 8.691, 4.396], [4.154, 2.547, 1.596], [5.665, 4.134, 6.991], [2.783, 0.829, 10.096], [2.799, 3.992, 4.675]]}}, "structure_relaxed_by_dft": {"cubic_cell_side_angstrom": 11.25, "positions_angstrom": {"Fe": [[9.286, 10.134, 4.026], [10.628, 10.943, 0.118], [4.639, 9.833, 0.307], [0.693, 7.507, 6.019], [3.4, 7.969, 10.668], [8.428, 10.84, 10.341], [6.64, 7.176, 4.049], [2.566, 0.476, 5.887], [4.563, 6.01, 10.209], [4.578, 10.547, 4.415], [1.382, 2.287, 7.336], [1.174, 7.404, 3.659], [9.855, 1.579, 9.622], [9.586, 2.51, 4.307], [8.434, 4.304, 2.233]], "Mo": [[10.843, 3.576, 2.503], [10.274, 3.152, 6.721], [5.876, 11.074, 9.273], [0.952, 0.766, 9.36], [2.901, 8.851, 5.194], [7.647, 3.515, 6.439], [7.072, 8.844, 10.986], [2.978, 9.17, 2.106], [6.157, 5.25, 2.453], [5.979, 9.232, 2.49], [9.292, 3.926, 0.064], [1.915, 4.92, 3.031], [2.738, 5.911, 5.445], [0.108, 3.64, 9.172], [6.547, 0.117, 0.715], [3.338, 10.145, 9.485], [8.63, 7.643, 8.964], [8.101, 7.199, 1.995], [5.95, 4.083, 10.572], [5.718, 0.999, 6.125], [3.755, 4.574, 1.145], [2.888, 3.481, 9.411], [6.237, 2.784, 1.481], [1.814, 6.957, 1.151], [5.605, 8.041, 9.024], [2.166, 0.053, 3.506], [7.025, 2.943, 4.025], [5.656, 5.153, 5.261], [5.697, 2.67, 8.342], [3.59, 3.273, 6.398], [1.224, 2.555, 4.689], [2.022, 5.998, 9.809], [7.021, 9.521, 5.129], [0.092, 2.085, 0.323], [10.506, 5.98, 10.168], [8.686, 9.977, 1.723], [0.425, 9.886, 4.812], [10.507, 6.24, 2.005], [4.441, 0.545, 2.284], [2.128, 2.301, 1.925], [9.98, 8.315, 11.216], [6.626, 5.583, 8.281], [4.517, 10.072, 7.065], [1.999, 11.228, 0.594], [0.145, 7.725, 8.485], [10.183, 10.2, 8.81], [2.796, 7.745, 7.882], [8.577, 5.292, 4.442], [9.907, 5.847, 7.07], [7.401, 9.822, 7.737], [4.072, 5.32, 7.865], [1.117, 9.073, 10.452], [5.106, 7.594, 6.25], [3.546, 1.137, 8.125], [4.413, 1.607, 10.929], [10.939, 0.576, 6.677], [8.546, 3.966, 8.889], [8.079, 1.144, 7.986], [0.235, 9.259, 2.072], [10.993, 0.668, 2.737], [1.009, 4.529, 0.424], [4.007, 6.915, 3.377], [9.741, 8.997, 6.599], [1.278, 5.144, 7.41], [8.454, 0.632, 5.607], [11.142, 5.136, 4.804], [8.809, 1.541, 1.631], [6.982, 0.46, 3.42], [7.686, 7.07, 6.5], [5.186, 7.198, 1.003], [4.291, 3.31, 3.638], [7.571, 6.124, 10.874], [9.756, 7.672, 4.307], [1.459, 9.929, 7.388], [7.434, 1.998, 10.371]], "N": [[8.04, 8.751, 3.403], [10.342, 0.361, 4.659], [5.322, 1.511, 4.119], [5.158, 8.58, 4.368], [4.175, 2.548, 1.607], [5.641, 4.128, 6.991], [2.783, 0.841, 10.087], [2.678, 3.931, 4.691]]}}, "notes_on_the_results": {"known_limit": "This method's moduli of metallic glasses are probably too high for r²SCAN, because DFT's stresses are taken along the ions' moves that a learned potential proposes. "}, "run_times": ["melt and quench on the learned potential PET-OMat-S 1.0 (with VASP's single points, to correct its pressure), 6 runs (97 to 102 atoms): 2,915 to 9,493 s each on 16 vCPUs (AMD EPYC).", "r²SCAN relaxation in VASP, 6 runs (97 to 102 atoms): 4,496 to 8,368 s each on 16 vCPUs (AMD EPYC, Intel Xeon).", "r²SCAN elastic constants in VASP, 5 runs (97 to 102 atoms): 4,222 to 7,656 s each on 16 vCPUs (AMD EPYC).", "r²SCAN elastic constants in VASP, with no result: 717 s on 16 vCPUs (AMD EPYC)."]}